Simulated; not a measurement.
{"formula": "Tl2CaFeF6", "space_group": "I4/mmm", "property": "magnetic ground state among collinear orders", "method": {"name": "r²SCAN+U (U = 2.5 eV on Fe)", "program": "dft", "known_error": "On oxides and halides with a U in our tests, it told rightly whether a magnet has a net moment or is an antiferromagnet in 158 of 184, missed measured ordered moments by 0.3 μB on average, and gave an order to 10 of 11 that really have none. Its competing phases and elements may have used any of our builds. Put on one zero, their energies agreed within 0.13 meV per atom in nine of ten, but about one magnetic run in fifty ended in another state."}, "notes": ["The moments are spins alone, and a site's is that within a sphere whose radius is about 0.4 of its atom's shortest bond.", "A label such as F1 counts that element's sites, in the structure's order.", "The values with spin–orbit coupling rest on a further run, with no atom moved and the spins started along c. All the others leave it out.", "In our tests on five chlorides and bromides, the gap in r²SCAN with a U was up to 1.5 eV too narrow. We have tested no fluoride, whose gap may be several eV too narrow.", "With spin–orbit coupling a gap in r²SCAN+U is usually too narrow, so it needn't be nearer the real one than the gap without."], "caution": "Some of these results are doubtful; see the notes after them.", "structure": {"cell": {"a": 6.139, "c": 8.493}, "sites": [["Tl", "4d", 0, 0.5, 0.25], ["Ca", "2a", 0, 0, 0], ["Fe", "2b", 0, 0, 0.5], ["F", "4e", 0, 0, 0.2632], ["F", "8h", 0.2566, 0.2566, 0]], "relaxed_in": "r²SCAN+U (U = 2.5 eV on Fe)", "starting_structure": "a calculated one from the Alexandria database"}, "values": {"magnetic_order": "ferromagnetic", "kind_of_order_is_decided_in_this_method": false, "net_moment_μB_per_formula_unit": 4.0, "magnetisation_T": 0.29, "site_moments_μB": {"Fe": 3.46, "F1": 0.04}, "with_spin_orbit": {"sizes_of_spin_moments_μB": {"Fe": 3.46}, "net_spin_moment_μB_per_formula_unit": 4.0}, "without_it_on_the_same_k_points": {"sizes_of_spin_moments_μB": {"Fe": 3.46}, "net_spin_moment_μB_per_formula_unit": 4.0}, "list_of_orders": [{"order": "spins opposed in half of the Fe–Fe pairs at 6.07 Å and half at 6.14 Å", "energy_meV_per_magnetic_atom": -0.3}, {"order": "spins opposed in all of the Fe–Fe pairs at 6.07 Å and none at 6.14 Å", "energy_meV_per_magnetic_atom": -0.1}, {"order": "spins opposed in half of the Fe–Fe pairs at 6.07 Å and all at 6.14 Å", "energy_meV_per_magnetic_atom": 0.0}, {"order": "parallel spins", "energy_meV_per_magnetic_atom": 0}]}, "ground_state": {"method": "r²SCAN+U", "program": "dft", "energy_above_hull_meV_per_atom": 14}, "notes_on_the_results": {"notes": ["By their coarse meshes of k-points, the list's energies can be several meV off.", "The lowest orders that were compared lie within 1 meV per magnetic atom of each other, so in this method the crystal would order only below about 10 K, if at all, unless other pairs of spins couple more strongly.", "The magnetic order is undecided, since the lowest states are too close to rank with confidence. One of them has opposed spins and no net moment, and the values are for another.", "No state is clearly lower than this one, of those found from five collinear starts. The list's distances and energies, per Fe, are from rougher runs with fewer k-points, on the structure relaxed from parallel spins. With the full k-points, and relaxed only where that promised a gain, the best other state lies 0.2 meV per Fe lower. That is so slight that parallel spins are shown by convention. The gap depends on the order: in r²SCAN+U and on the same k-points, another state, with opposed spins and no net moment, has a gap that is 0.06 eV wider. The list leaves out the state without moments, which lies at +2098.", "The electrons with a U may settle in several states, and this is the lowest that a search found in this cell."]}}